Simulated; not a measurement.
{"formula": "SrGa2Ge", "space_group": "Pnma", "property": "optical response and colour of a metal", "method": {"name": "r²SCAN", "program": "dft", "known_error": "In our tests on 21 metals, its reflectance near 633 nm missed the measured one by 4 percentage points in the median, but by 19 to 28 in copper, TiN and AuAl₂, and in an earlier test by 38 in VN."}, "notes": ["The spectrum is that of independent particles, without local fields or spin–orbit coupling. The free electrons' damping isn't calculated, but taken as 0.1 eV. The transitions between bands are smeared by 0.1 eV, and their lifetimes, which would smooth peaks and dips, are left out.", "A reflectance is a flat surface's at normal incidence, and the colour is that of its mirror reflection in daylight. They and ε are means over polarisations. The film is free-standing and has that mean ε, and the sunlight is AM1.5G. The sphere is far smaller than the wavelength, and a value for a range is a mean over photon energy. The dip is the lowest clear local minimum from 390 to 750 nm, and its place is only rough.", "The lowest plasmon is taken as the first energy at which ε₁ rises through zero with an ε₂ under 2, or under 5 if that zero is sharp. The strongest peak of energy loss can lie far higher. Over 8 eV ε₁ often grazes zero, so the plasmon can be many eV wide, and another zero could have counted. Its energy hasn't been tested against measurement."], "structure": {"cell": {"a": 7.451, "b": 4.398, "c": 11.182}, "sites": [["Sr", "4c", 0.1293, 0.25, 0.1342], ["Ga", "4c", 0.0378, 0.25, 0.6453], ["Ga", "4c", 0.1838, 0.25, 0.8501], ["Ge", "4c", 0.1526, 0.25, 0.426]], "relaxed_in": "r²SCAN", "starting_structure": "a calculated one from the Alexandria database"}, "values": {"unscreened_plasma_energy_of_free_electrons_eV": 2.79, "least_unscreened_plasma_energy_over_polarisations_eV": 1.64, "polarisation_of_plasmon_and_onset": "along b", "lowest_plasmon_eV": 12.79, "interband_onset_eV": null, "reflectance_percent": {"450 nm": 53, "550 nm": 58, "633 nm": 59, "650 nm": 60}, "permittivity_at_633_nm": {"ε1": -0.7, "ε2": 26}, "dip_in_reflectance": {"wavelength_nm": 450, "reflectance_percent": 53}, "interband_ε2": {"0.5 eV": 52, "0.75 eV": 43, "1 eV": 27, "1.25 eV": 26, "1.5 eV": 30, "2 eV": 25, "3 eV": 18, "5 eV": 6.5}, "plasmonic_quality_−ε1/ε2_at_633_nm": 0.03, "colour_CIELAB": {"L*": 81, "a*": -1, "b*": 4, "C*": 4}, "sunlight_absorbed_by_an_opaque_piece_percent": 41, "daylight_through_a_10_nm_film_percent": 20, "width_of_hyperbolic_range_eV": 0.0, "absorption_of_a_small_sphere_in_water_um2_per_um3": {"400 to 700 nm": 13, "700 to 1350 nm": 3.5}, "mean_interband_ε2_from_800_to_2500_nm": 34}, "ground_state": {"method": "r²SCAN", "program": "dft", "energy_above_hull_meV_per_atom": 92, "magnetic_order": "none"}, "notes_on_the_results": {"notes": ["The free electrons' plasma energy is 2.79 eV (1.7 along a, 4.2 along b and 1.6 along c). The plasmon is given for light polarised along b, where the crystal conducts best. With the transitions between bands, the lowest plasmon lies at 12.79 eV, where that polarisation's ε₁ rises through zero and ε₂, with the free electrons' part, is 0.23.", "For light polarised along b, the ε₂ of the transitions between bands is already over 1 at 0.3 eV, the lowest energy that is looked at, so no onset is given. A clear window, in which it stays under 1 just above the plasmon, is looked for only where the plasmon lies under 5 eV.", "At 633 nm, by axis, ε is 3.3 + 31i along a, −9.1 + 21i along b and 3.8 + 25i along c. Depending on the polarisation, it reflects 59% along a, 64% along b and 55% along c, a contrast of 9 points.", "The absorption of a small sphere of it in water has no strong, clear peak between 0.5 and 5 eV, but rises to 77 μm² per μm³ by 5 eV. The sphere's plasmon needs ε₁ near −3.5 and a small ε₂.", "From 0.3 eV, the lowest energy that is looked at, to 3.19 eV, ε₁ is negative for one polarisation and positive for another. But to count as hyperbolic it has to be larger in size than ε₂ in both, and no such range is 0.05 eV wide. Within that stretch it comes nearest at 1.04 eV, where ε is 20 + 18i along a, −35 + 40i along b and 18 + 22i along c."]}, "run_times": {"this_property": ["r²SCAN single point with independent-particle optics (16 atoms, 168 k-points, 84-point k-mesh for the optics, 225 bands, k·p interpolation between the k-points): 63 s on 16 vCPUs (Intel Xeon)."]}}